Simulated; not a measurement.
{"formula": "Rh2Pt8Sn", "space_group": "C2/m", "property": "electric field gradients and quadrupole couplings", "method": {"name": "r²SCAN", "program": "dft", "known_error": "These runs use the DFT code's usual PAW data, as the ground state did."}, "notes": ["The gradients are for atoms at rest. Vzz is the tensor's principal value of largest size. A site's number counts its element's sites in the structure's order.", "Spin–orbit coupling is left out, which can move the gradients at and beside Pt and Sn. In our tests it moved some heavy elements' by next to nothing, and Bi's in Bi₂Se₃ by over half.", "The gradients are those of the magnetic state, whose order, uneven filling of the orbitals or slight distortion can give a site a gradient or an asymmetry that the structure's symmetry forbids. Where it makes a site's atoms differ, the largest is given.", "The remaining notes are on the crystal's structure and ground state.", "The magnetic orders were compared without spin–orbit coupling, which is strong on Rh, and can change which is lowest.", "r²SCAN can give a metal moments that are too large, or that the real one lacks, and can choose the wrong order."], "caution": "Some of these results are doubtful; see the notes after them.", "structure": {"cell": {"a": 14.255, "b": 3.944, "c": 6.255, "beta": 105.17}, "sites": [["Rh", "4i", 0.275, 0, 0.3677], ["Pt", "4i", 0.0942, 0, 0.4532], ["Pt", "4i", 0.1835, 0, 0.9144], ["Pt", "4i", 0.3611, 0, 0.8107], ["Pt", "4i", 0.4523, 0, 0.275], ["Sn", "2a", 0, 0, 0]], "relaxed_in": "r²SCAN", "starting_structure": "a calculated one from the Alexandria database"}, "values": {"sites": {"Rh": {"Vzz_1e21_V_per_m2": -1.43, "asymmetry": 0.16}, "Pt1": {"Vzz_1e21_V_per_m2": 2.52, "asymmetry": 0.24, "Vzz_axis": "at 50° to its shortest bond (to Rh)"}, "Pt2": {"Vzz_1e21_V_per_m2": 2.61, "asymmetry": 0.57, "Vzz_axis": "along its bonds to Pt and Sn"}, "Pt3": {"Vzz_1e21_V_per_m2": -7.26, "asymmetry": 0.29, "Vzz_axis": "at 48° to its shortest bond (to Rh)"}, "Pt4": {"Vzz_1e21_V_per_m2": -5.66, "asymmetry": 0.6, "Vzz_axis": "at 55° to its shortest bond (to Rh)"}, "Sn": {"Vzz_1e21_V_per_m2": 1.46, "asymmetry": 0.73}}}, "ground_state": {"method": "r²SCAN", "program": "dft", "energy_above_hull_meV_per_atom": 37, "magnetic_order": "ferromagnetic"}, "notes_on_the_results": {"notes": ["By Löwdin's projections in the DFT code, Pt2's d orbitals hold 8.96 electrons, and dxy + dx²−y² − (dxz + dyz)/2 − dz² is −0.03, with z along the axis of Vzz; Pt3's d orbitals hold 8.99 electrons, and dxy + dx²−y² − (dxz + dyz)/2 − dz² is +0.02, with z along the axis of Vzz; Pt4's d orbitals hold 9.01 electrons, and dxy + dx²−y² − (dxz + dyz)/2 − dz² is +0.02, with z along the axis of Vzz. These counts move charge from anions to cations, so they compare only between sites with like neighbours, and to about 0.03 electron. A positive imbalance makes Vzz more positive, but uneven p orbitals, which aren't counted, often outweigh it.", "The gradient at Pt1, Pt2, Pt3 and Pt4 is what is left of large parts that cancel.", "At Rh and Sn, a coarser mesh of k-points may change the gradient by up to a quarter, or by 0.04 × 10²¹ V/m² where it is small.", "We haven't compared a gradient at Pt1, Pt2, Pt3 and Pt4 with measurement, so the known error doesn't cover it."]}, "run_times": {"this_property": ["r²SCAN single point with electric field gradients (11 atoms, 1,250 k-points, spin-polarised): 3.6 min on 16 vCPUs (Intel Xeon).", "r²SCAN single point with electric field gradients on a coarser k-mesh as a check (11 atoms, 600 k-points, spin-polarised): 94 s on 16 vCPUs (Intel Xeon).", "r²SCAN single point (11 atoms, 588 k-points, spin-polarised): 94 s on 16 vCPUs (AMD EPYC).", "Together these used 1.8 vCPU-hours."]}}